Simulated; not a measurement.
{"formula": "HgCl", "space_group": "I4/mmm", "property": "an insulator's band gap by Slater's half-occupation idea, a semilocal stand-in for GW", "method": {"name": "the DFT-1/2 method, starting from the crystal as relaxed in r²SCAN+rVV10", "program": "VASP 6.6.1; Quantum ESPRESSO 7.5 for the free atoms' tabulated potentials", "run_in": "PBEsol-1/2", "in_general": "Ferreira, Marques and Teles's method (2008) adds to PBEsol the change in an atom's potential on losing half an electron, cut off to give the widest gap. It is self-consistent, without spin–orbit coupling. Against Tran and Blaha's measured gaps (2017), ours average 0.3 eV too wide for 32 semiconductors (at worst 1.0), and too narrow for five wide-gap oxides (0.5), seven wide-gap halides (1.0), and copper(I) oxide and halides (0.9). Quantum ESPRESSO's atomic code gives that change in the potential, and VASP the levels. Our own scripts trim the change, add it to the PAW data, choose the shells and radii, and find the band edges.", "caveats": ["Its base functional and its rule for d shells were kept here partly because the alternatives overshot measured gaps further, and this crystal may have been among those compared."]}, "caution": "Some of these results are doubtful; see the notes after them.", "values": {"band_gap_in_PBEsol-1/2_in_eV": 2.79, "excess_of_the_least_direct_gap_over_the_band_gap_in_PBEsol-1/2_in_eV": 0.69}, "structure": {"cell": {"a": 4.411, "c": 11.014}, "sites": [["Hg", "4e", 0, 0, 0.1161], ["Cl", "4e", 0, 0, 0.3389]], "relaxed_in": "r²SCAN+rVV10", "starting_structure": "a measured one from the Crystallography Open Database"}, "notes_on_the_results": {"notes": ["Band gap in PBEsol-1/2, by VASP, on the structure that r²SCAN+rVV10 gave: 2.79 eV, indirect, from the zone-boundary point k = (0.5, 0, 0.5) to a point near k = (0, 0, 0.67). The least direct gap is 3.48 eV, at the zone-boundary point k = (0, 0, 1). Here k is in the reciprocal axes of the conventional cell.", "In plain PBEsol, the valence top's projection on the atoms' orbitals is 56% Cl p and 27% Hg s. Half an electron was taken from each of Cl 3p and Hg 6s.", "The radii were scanned on a coarser k-mesh, where plain PBEsol gives a gap of 2.29 eV. With Cl 3p's potential cut off at 1.34, 1.57 and 1.83 Å, the gap is 2.72, 2.80 and 2.70 eV, against 2.30 without it, so 1.56 Å was taken, at the peak of a curve through those. With Hg 6s's potential cut off at 0.48, 0.56 and 0.66 Å, the gap is 2.80, 2.80 and 2.80 eV, against 2.79 without it, so 0.56 Å was taken.", "With the correction, the projection is 42% Cl p and 39% Hg s at the valence top, and 50% Hg s, 22% Cl p and 15% Hg d at the conduction bottom. Both edges have much Cl p in them. The correction lowers all of a shell's orbitals alike, so the method is unreliable for such a gap.", "Band gap in r²SCAN+rVV10 itself, by our DFT code in the ground state: 2.67 eV, indirect, from the zone-boundary point k = (0.5, 0, 0.5) to a point near k = (0.02, 0.02, 0.64)."], "on_the_method": {"caveats": ["With the correction, the projection is 42% Cl p and 39% Hg s at the valence top, and 50% Hg s, 22% Cl p and 15% Hg d at the conduction bottom. Both edges have much Cl p in them. The correction lowers all of a shell's orbitals alike, so the method is unreliable for such a gap."]}}, "run_times": {"this_calculation": ["VASP, PBEsol-1/2 ground state and band-edge search, with the coarser runs that choose the correction (4 atoms, 75 k-points): 3.1 min on 16 vCPUs (AMD EPYC)."]}}